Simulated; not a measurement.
{"formula": "LaRh6Si3Sb", "space_group": "P-6m2", "property": "band gap", "method": {"name": "HSE06, without phonons or spin–orbit coupling, but for the values that name the coupling", "program": "dft", "known_error": "In our tests HSE06 closed several narrow gaps, of up to 0.3 eV, and an optical one of 0.75 eV. A zero can also be false where the real crystal has a lower symmetry."}, "structure": {"cell": {"a": 7.204, "c": 3.863}, "sites": [["La", "1a", 0, 0, 0], ["Rh", "3j", 0.5391, 0.4609, 0], ["Rh", "3k", 0.1913, 0.8087, 0.5], ["Si", "3k", 0.797, 0.203, 0.5], ["Sb", "1c", "1/3", "2/3", 0]], "relaxed_in": "r²SCAN", "starting_structure": "a calculated one from the Open Quantum Materials Database"}, "values": {"band_gap_eV": 0.0, "band_gap_with_spin_orbit_eV": 0.0}, "ground_state": {"method": "r²SCAN", "program": "dft", "energy_above_hull_meV_per_atom": 76, "band_gap_eV": 0.0, "band_gap_with_spin_orbit_eV": 0.0, "magnetic_order": "none"}, "notes_on_the_results": {"notes": ["When HSE06 is made self-consistent with spin–orbit coupling, there is still no gap."]}, "run_times": {"this_property": ["HSE06 single point with band energies (11 atoms, 112 k-points, bands at 11 k-points): 67 s on 16 vCPUs (AMD EPYC).", "r²SCAN+SOC single point with band energies (11 atoms, 225 k-points, with a search for the band edges over many further k-points): 30 s on 16 vCPUs (AMD EPYC).", "HSE06+SOC single point with band energies (11 atoms, 112 k-points, bands at 2 k-points): 4.6 min on 32 vCPUs (AMD EPYC).", "Together these used 2.9 vCPU-hours."]}}